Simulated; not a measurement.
{"formula": "InP", "space_group": "F-43m", "property": "the electronic permittivity and Born charges in a chosen functional, on the same structure", "method": {"name": "the electrons' response, starting from the crystal as relaxed in r²SCAN+rVV10", "program": "our DFT code", "settings": {"functional": "hse06"}, "run_in": "HSE06", "as_run": ["Our DFT code calculated the response to a field by perturbation theory in HSE06, on the structure from r²SCAN+rVV10."], "by_quantity": ["birefringence: HSE06, on the structure from r²SCAN+rVV10, of the electrons alone, at long wavelengths; in size", "electronic permittivity: HSE06, on the structure from r²SCAN+rVV10", "refractive index: HSE06, on the structure from r²SCAN+rVV10, of the electrons alone, at long wavelengths"], "in_general": "Perturbation theory in the chosen functional, with no U, gives the electrons' response to a uniform field, with local fields and exchange and correlation. The structure and magnetic order stay the ground state's, so a difference between functionals is the electrons' alone. Against about 20 crystals' measurements, the mean permittivity in PBEsol was typically 10% high, in r²SCAN 4% high and in HSE06 2% off, more at narrow gaps. Our DFT code, or in a repeat VASP, gives the permittivity and the Born charges, and our own scripts impose the crystal's symmetry and the charges' sum rule, and take square roots for the indices."}, "notes": ["Our DFT code calculated the response to a field by perturbation theory in HSE06, on the structure from r²SCAN+rVV10."], "values": {"electronic_permittivity_in_HSE06": 9.07, "refractive_index_in_HSE06": 3.012, "birefringence_in_HSE06": 0}, "structure": {"cell": {"a": 5.886}, "sites": [["In", "4a", 0, 0, 0], ["P", "4c", 0.25, 0.25, 0.25]], "relaxed_in": "r²SCAN+rVV10", "starting_structure": "a measured one from the Crystallography Open Database"}, "notes_on_the_results": {"notes": ["Electronic permittivity ε∞, with the ions held: 9.07. Well below the gap and above the vibrations, the mean gives a refractive index of 3.012.", "Born charges in e, as means over directions: In +2.57, P −2.57."]}, "run_times": {"this_calculation": ["Our DFT code, HSE06 single point (2 atoms, 6×6×6 k-mesh): 5 s on 16 vCPUs (Intel Xeon).", "Our DFT code, HSE06 DFPT permittivity and Born charges with their ground state (2 atoms, 6×6×6 k-mesh, 8×8×8 non-uniform k-mesh for the field's response in a reduced basis, 3×3×3 k-mesh for the exact exchange in that response): 52 s on 16 vCPUs (Intel Xeon).", "Together these used 15 vCPU-minutes."]}}